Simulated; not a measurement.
{"formula": "Cs2LiGdCl6", "space_group": "Fm-3m", "property": "orbital make-up of the electronic states", "method": {"name": "r²SCAN+rVV10, with Löwdin's projections of the states", "program": "our DFT code", "known_error": "In our tests on 61 crystals, our DFT code and VASP agreed within 0.05 eV on a centre and 1 point on a share nine times in ten, but another choice of orbitals often changes a share by 10 to 60% of itself, and typically moves a centre by 0.1 eV, or by 0.3 for an early metal's d and 0.7 for a metal's p."}, "notes": ["Our DFT code projects the states on free atoms' orbitals, made orthogonal by Löwdin's method, and our own script averages over energy, so counts and shares are approximate.", "A shell's centre is the mean energy of the middle 80% of its filled states, over all its element's atoms, and its marks are the means around their 10% and 90% points. Its count includes its share of the bonds, so a formally empty shell has one too.", "r²SCAN puts Gd's filled 4f states about 3 eV too high, and its empty ones too low.", "Energies are from the valence-band top, and states are counted down to −12 eV, or −17 for Cs 5p, Gd 5d and Cl 3p. A shell may have gaps between its marks, so its centre is a mean and needn't be a level. Weight in a distant band can pull a mark far out, and the centre too.", "The shares of the highest filled and the lowest empty state are means over any states that are degenerate with them. Those within 0.3 eV can differ, since a flatter band nearby can outweigh that state.", "The rest of the states lies in shells that aren't named, such as most elements' outer s, or in no orbital, as between the atoms. Most metals' empty p shells aren't projected on, so their neighbours' counts and shares take in part of that weight.", "The empty d shell of Cs isn't projected on, so the other atoms' shares take in part of that weight.", "The d shell of Gd is wide enough to take in part of the neighbours' states, so its weight in the filled states can be too high.", "These states are calculated without spin–orbit coupling, which would split Cs 5p and Gd 4f.", "The remaining notes are on the crystal's structure and ground state.", "The gap of a halide in r²SCAN+rVV10 is typically 25 to 35% too narrow, by our tests.", "r²SCAN+rVV10 can choose the wrong magnetic order, or give one to a crystal that really has none."], "caution": "The crystal's structure or ground state is in some doubt; see the notes after the results.", "values": {"filled_shells": {"Cs 5p": {"electrons_per_atom": 6.0, "centre_eV": -5.75, "lower_mark_eV": -5.8, "upper_mark_eV": -5.5}, "Gd 5d": {"electrons_per_atom": 1.7, "centre_eV": null, "lower_mark_eV": null, "upper_mark_eV": -1.0}, "Gd 4f": {"electrons_per_atom": 7.1, "centre_eV": -2.83, "lower_mark_eV": -2.9, "upper_mark_eV": -2.6}, "Cl 3p": {"electrons_per_atom": 5.6, "centre_eV": -1.06, "lower_mark_eV": -2.2, "upper_mark_eV": -0.3}}, "shares_within_0.3_eV_of_the_valence_band_top_percent": {"Cl 3p": 98, "Gd 4f": 1, "the rest": 1}, "shares_within_0.3_eV_of_the_conduction_band_bottom_percent": {"Gd 4f": 98, "Cl 3p": 1, "the rest": 1}, "shares_of_the_highest_filled_state_percent": {"Cl 3p": 100}, "shares_of_the_lowest_empty_state_percent": {"Gd 4f": 99, "the rest": 1}, "other_spins_edge_below_the_valence_band_top_eV": 0.0, "other_spins_edge_above_the_conduction_band_bottom_eV": 0.96, "top_and_bottom_have_opposite_spins": true}, "structure": {"cell": {"a": 10.432}, "sites": [["Cs", "8c", 0.25, 0.25, 0.25], ["Li", "4a", 0, 0, 0], ["Gd", "4b", 0.5, 0.5, 0.5], ["Cl", "24e", 0.2458, 0, 0]], "relaxed_in": "r²SCAN+rVV10", "starting_structure": "a calculated one from the Materials Project"}, "ground_state": {"method": "r²SCAN+rVV10", "program": "our DFT code", "energy_above_hull_meV_per_atom": 0, "magnetic_order": "ferromagnetic", "kind_of_order_is_decided_in_this_method": false}, "notes_on_the_results": {"notes": ["Part of Gd 5d lies far down, among the s bands, which pull its lower mark down to −13.3 eV, and can pull its centre too, which comes out at −3.39 eV, so neither is given as a value.", "The highest energy at which Cs 5p holds most of the states is −5.64 eV, and the next band begins 2.60 eV above that.", "The remaining notes are on the crystal's structure and ground state.", "The magnetic order is undecided, since the lowest states are too close to rank with confidence. The spins lie 7.4 Å or more apart and hardly couple, so they would be paramagnetic at all but the lowest temperatures."]}, "run_times": {"this_property": ["Our DFT code, r²SCAN+rVV10 single point with density of states (10 atoms, 4×4×4 k-mesh, 9×9×9 k-mesh for the density of states, spin-polarised): 18 s on 16 vCPUs (AMD EPYC)."]}}